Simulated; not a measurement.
{"formula": "Sr11InP9", "space_group": "Iba2", "property": "spin–orbit splittings at the band edges", "method": {"name": "r²SCAN with spin–orbit coupling", "program": "dft", "known_error": "In our tests on 11 semiconductors with no atom heavier than tellurium, r²SCAN's split-off energies were typically 5% under the measured ones (in Carrier and Wei, arXiv:cond-mat/0403409), while its gaps are usually too narrow, and its spin splittings have had only one test against measurement (Sakano et al., arXiv:1205.3005)."}, "notes": ["The bands, and so the gap, were made self-consistent with spin–orbit coupling, with no atom moved.", "Coordinates of k are in the reciprocal axes of the conventional cell.", "The remaining notes are on the crystal's structure and ground state.", "The gap in r²SCAN+rVV10 is typically 20 to 30% too narrow, by our tests."], "structure": {"cell": {"a": 11.481, "b": 12.326, "c": 16.079}, "sites": [["Sr", "4a", 0, 0, 0], ["Sr", "8c", 0.0797, 0.2784, 0.0244], ["Sr", "8c", 0.0936, 0.2749, 0.3375], ["Sr", "8c", 0.1541, 0.182, 0.6789], ["Sr", "8c", 0.1829, 0.4474, 0.5523], ["Sr", "8c", 0.1863, 0.4461, 0.812], ["In", "4a", 0, 0, 0.283], ["P", "4b", 0, 0.5, 0.4302], ["P", "8c", 0.0281, 0.412, 0.1834], ["P", "8c", 0.1279, 0.1168, 0.1789], ["P", "8c", 0.1403, 0.1344, 0.8653], ["P", "8c", 0.1721, 0.1785, 0.499]], "relaxed_in": "r²SCAN+rVV10", "starting_structure": "a guess, made by putting other elements into another crystal's structure, and relaxing or resizing it with learned potentials"}, "values": {"r²SCAN_gap_without_the_coupling_eV": 1.65, "r²SCAN_gap_with_the_coupling_eV": 1.65, "valence_top_at": "Γ", "conduction_bottom_at": "zone-boundary point k = (0.5, 0.5, 0)", "valence_spin_splitting_meV": 0, "valence_spin_splitting_coefficient_α_eV_Å": "under 0.05", "conduction_spin_splitting_meV": 0, "conduction_spin_splitting_coefficient_α_eV_Å": "under 0.05"}, "ground_state": {"method": "r²SCAN+rVV10", "program": "dft", "energy_above_hull_meV_per_atom": 0, "magnetic_order": "none"}, "notes_on_the_results": {"notes": ["Without the coupling, neither edge is a threefold level that lies clear of the other bands, so no split-off energy is given.", "Spins at the valence edge: the band's two branches lie within 1 meV of each other. Near Γ they have no splitting that is linear in k, or one with a coefficient under 0.05 eV Å. The fit gives about 0.025, which is too small to be resolved here.", "Spins at the conduction edge: the band's two branches lie within 1 meV of each other. Near the zone-boundary point k = (0.5, 0.5, 0) they have no splitting that is linear in k, or one with a coefficient under 0.05 eV Å. The fit gives about 0.023, which is too small to be resolved here."]}, "run_times": {"this_property": ["r²SCAN single point (42 atoms, 2×2×2 k-mesh): 29 s on 4 vCPUs (AMD EPYC).", "r²SCAN single point (42 atoms, 45 k-points): 25 s on 16 vCPUs (AMD EPYC).", "r²SCAN single point with band energies, 2 runs (42 atoms, 2×2×2 k-mesh): 32 s (bands at 23 k-points) and 32 s (bands at 19 k-points) on 16 vCPUs (AMD EPYC).", "r²SCAN+SOC single point with band energies (42 atoms, 2×2×2 k-mesh, with a search for the band edges over many further k-points): 5.5 min on 16 vCPUs (AMD EPYC).", "Together these used 1.9 vCPU-hours."]}}